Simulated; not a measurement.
{"formula": "RbCr3S3", "space_group": "P6_3/m", "property": "relaxed structure and formation energy", "method": {"name": "r²SCAN", "program": "dft", "known_error": "On compounds other than oxides and halides in our tests, it missed measured formation enthalpies by 0.06 eV per atom and volumes by 1.6% on average. Its competing phases and elements may have used any of our builds. Put on one zero, their energies agreed within 0.13 meV per atom in nine of ten, but about one magnetic run in fifty ended in another state."}, "notes": ["A learned potential took the relaxation's first steps, and DFT finished it. No distortion of lower symmetry was looked for, except any that an order of spins or orbitals brings, so the crystal may be unstable against one.", "The hull is built from a list of measured and predicted phases of these elements, in the same method. Most of those were relaxed by a learned potential and then loosely by DFT, which in a few left the potential's cell as it was.", "In our tests the cohesive energies of 22 transition metals missed by 0.4 eV per atom on average, and a compound carries its elements' errors in proportion.", "The formation energy is relative to bcc Rb, antiferromagnetic bcc Cr and orthorhombic S₈.", "Our list of phases has no other structure of this formula, so none was compared.", "r²SCAN can choose the wrong magnetic order, or give one to a crystal that really has none."], "caution": "Some of these results are doubtful; see the notes after them.", "values": {"formation_energy_eV_per_atom": -0.988, "energy_above_hull_meV_per_atom": 0, "cohesive_energy_eV_per_atom": 3.86, "band_gap_eV": 1.01, "gap_is_direct": true, "least_direct_gap_eV": 1.01, "density_g_per_cm3": 3.64, "volume_Å3_per_atom": 21.99, "magnetic_order": "antiferromagnetic", "kind_of_order_is_decided_in_this_method": true, "net_moment_μB_per_formula_unit": 0.0, "dimensions_of_bonding": 3, "is_polar": false, "nearest_neighbours_Å": {"Cr–S": 2.41, "Rb–S": 3.5}, "neighbours": {"Rb": "9 S (3 at 3.50 and 6 at 3.57 Å)", "Cr": "4 S (1 at 2.41 and 3 at 2.42 Å) and 6 Cr (4 at 2.78 and 2 at 2.98 Å)", "S": "4 Cr (1 at 2.41 and 3 at 2.42 Å) and 3 Rb (1 at 3.50 and 2 at 3.57 Å)"}, "shortest_distances_of_other_pairs_Å": {"Rb–Cr": 3.66}, "lowest_mixture_of_other_formulas": [{"formula": "RbCr3S5", "space_group": "C2/m", "share_of_atoms": 0.429, "formation_energy_eV_per_atom": -1.179, "structure_is_from": "the Materials Project"}, {"formula": "RbCrS2", "space_group": "R-3m", "share_of_atoms": 0.381, "formation_energy_eV_per_atom": -1.215, "structure_is_by_analogy": true}, {"formula": "Cr", "share_of_atoms": 0.191}], "energy_above_that_mixture_meV_per_atom": -20}, "structure": {"cell": {"a": 9.009, "c": 4.381}, "sites": [["Rb", "2c", "1/3", "2/3", 0.25], ["Cr", "6h", 0.0319, 0.2048, 0.25], ["S", "6h", 0.3292, 0.2765, 0.25]], "relaxed_in": "r²SCAN", "before_relaxation": {"source": "a guess, made by putting other elements into another crystal's structure, and relaxing or resizing it with learned potentials", "space_group": "P6_3/m", "cell": {"a": 8.971, "c": 4.033}, "sites": [["Rb", "2c", "1/3", "2/3", 0.25], ["Cr", "6h", 0.0293, 0.1685, 0.25], ["S", "6h", 0.3278, 0.2698, 0.25]]}}, "notes_on_the_results": {"notes": ["Through its 4 S, Cr shares edges with 4 Cr, and corners with 4 Cr (Cr–S–Cr 76 to 129°). That count leaves out Rb.", "The band gap is direct, at M.", "Without a U, the gap in r²SCAN of a compound with moments on an open d shell can be several times too narrow."]}, "run_times": {"relaxation_and_ground_state": ["The learned potential PET-OMat, first guess at the structure, which DFT may not use (14 atoms): 8 s on 4 vCPUs (AMD EPYC).", "r²SCAN single point, 7 runs (14 atoms): from 17 s (54 k-points, spin-polarised) to 53 s (144 k-points, spin-polarised) on 4 vCPUs (Intel Xeon), summing to 3.3 min.", "r²SCAN single point, 36 runs: from 6 s (14 atoms, 324 k-points, spin-polarised, light settings) to 2.1 min (28 atoms, 180 k-points, spin-polarised, light settings) on 16 vCPUs, summing to 19 min.", "r²SCAN relaxation, 13 runs (spin-polarised): from 10 s (14 atoms, 144 k-points, 5 steps) to 2.8 min (14 atoms, 112 k-points, 13 steps) on 16 vCPUs, summing to 13 min.", "r²SCAN single point, 4 runs (spin-polarised, light settings): from 2.0 min (14 atoms, 250 k-points) to 5.8 min (14 atoms, 225 k-points) on 16 vCPUs, summing to 16 min.", "r²SCAN single point with band energies, 2 runs (14 atoms, 144 k-points, spin-polarised): 24 s (bands at 58 k-points) and 29 s (bands at 36 k-points) on 16 vCPUs (Intel Xeon).", "Together these used 13 vCPU-hours."]}}